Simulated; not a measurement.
{"formula": "As2O3", "space_group": "P2_1", "property": "second-order optical susceptibility", "method": {"name": "r²SCAN perturbation theory to third order, for the electrons at low frequency with the ions held, on the structure from r²SCAN+rVV10", "program": "The DFT code, with our own scripts for the figures over directions", "known_error": "In our tests on 17 crystals with gaps over 1.5 eV in r²SCAN, a main entry was typically 15% from the one measured with infrared light and at worst 3 times it, in NaNO₂, and small entries were far rougher."}, "notes": ["The response has local fields but no excitons, and keeps r²SCAN's own gap, which is about 3.6 eV on its k-mesh, though a mesh can miss the band edges.", "d is half of χ⁽²⁾, in Voigt's notation with x along a, y along b and z normal to both. Symmetry, and Kleinman's at low frequency, gives the entries that aren't listed, and all change sign in the inverted crystal.", "A powder's d is Kurtz and Perry's root mean square over orientations, which ignores phase matching. The largest d is a size, without its sign.", "Miller's ratio is the powder's d over the cube of the mean linear susceptibility.", "The remaining notes are on the crystal's structure and ground state.", "The gap in r²SCAN+rVV10 is typically 20 to 30% too narrow, by our tests."], "caution": "The crystal's structure or ground state is in some doubt; see the notes after the results.", "values": {"powder_d_pm_per_V": 0.43, "largest_d_with_pump_and_harmonic_polarised_alike_pm_per_V": 0.81, "light_polarised_for_that_d": "along b", "d_pm_per_V": {"d22": -0.81, "d14": -0.3, "d23": 0.13, "d16": -0.08}, "refractive_indices_for_light_polarised": {"at θ = 11° from z and φ = 0° from x": 1.811, "along b": 1.961, "at θ = 79° from z and φ = 180° from x": 1.998}, "miller_ratio_pm_per_V": 0.022}, "measured": ["Measured on As2O3 (phase not stated): refractive index 1.755 (single crystal, at 589 nm).", "Measured on As2O3 (Fd-3m): refractive index 1.748 (powder, at 589 nm, grain immersion).", "Measured on As2O3 (phase not stated): refractive index 1.93 (at 589 nm, cation coordination 6, mean if anisotropic)."], "structure": {"cell": {"a": 8.213, "b": 4.505, "c": 8.839, "beta": 102.72}, "sites": [["As", "2a", 0.0805, -0.0198, 0.1238], ["As", "2a", 0.1321, 0.4247, 0.5623], ["As", "2a", 0.368, 1.116, 0.9393], ["As", "2a", 0.4197, 0.5, 0.376], ["O", "2a", 0.0462, 0.7974, 0.9373], ["O", "2a", 0.0733, 0.8062, 0.5356], ["O", "2a", 0.2182, 0.3738, 0.3923], ["O", "2a", 0.2785, 0.1236, 0.1088], ["O", "2a", 0.4601, 0.6737, 0.5658], ["O", "2a", 0.4296, 0.4973, 0.9553]], "relaxed_in": "r²SCAN+rVV10", "starting_structure": "a calculated one from the Materials Project"}, "ground_state": {"method": "r²SCAN+rVV10", "program": "dft", "energy_above_hull_meV_per_atom": 11, "magnetic_order": "none"}, "notes_on_the_results": {"notes": ["The remaining notes are on the crystal's structure and ground state.", "The crystal's relaxation moved far from the starting structure.", "The crystal lies 11 meV per atom above another structure of this formula, a measured one (COD 9009693) in space group P2_1/c."]}, "run_times": {"this_property": ["r²SCAN DFPT Raman tensors and χ⁽²⁾ with their ground state (20 atoms, 16 k-points, 45-point k-mesh for the density and further k-points of its own for the field's response): 2.2 min on 16 vCPUs (AMD EPYC)."]}}